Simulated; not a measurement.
{"formula": "ZrFe4Zn8", "space_group": "I4/mmm", "property": "plasma frequency and Fermi velocity", "method": {"name": "r²SCAN", "program": "The DFT code and BoltzTraP2 26.3.1", "known_error": "In our tests on 28 metals, its plasma frequencies missed the measured ones by 13% in the median and were mostly too high, most of all in the magnets Fe and FeSn, at 1.7 and 2.6 times the measured."}, "notes": ["BoltzTraP2 interpolated the bands from 3541 irreducible k-points. The sums over the Fermi surface are at 300 K, without spin–orbit coupling. The plasma frequency is Drude's, unscreened. All electrons are taken to have one mean free path λ, which isn't calculated. Correlations that make electrons heavier are left out.", "These are the figures of the magnetic order that is given, and can change much with that order.", "The remaining notes are on the crystal's structure and ground state.", "r²SCAN puts the magnetic metals Cr, Fe and Co too low in energy beside many of their compounds, so one that has been made can seem unstable, most of all where that element is among its competing phases.", "r²SCAN can give a metal moments that are too large, or that the real one lacks, and can choose the wrong order."], "values": {"plasma_frequency_eV": 2.97, "rms_fermi_velocity_1e5_m_per_s": 2.73, "resistivity_times_mean_free_path_1e-16_ohm_m2": 16.2, "lowest_plasma_frequency_eV": 2.95, "highest_plasma_frequency_eV": 3.0, "resistivity_times_mean_free_path_along_best_axis_1e-16_ohm_m2": 15.2, "resistivity_times_mean_free_path_along_worst_axis_1e-16_ohm_m2": 16.8}, "structure": {"cell": {"a": 8.56, "c": 5.004}, "sites": [["Zr", "2a", 0, 0, 0], ["Fe", "8f", 0.25, 0.25, 0.25], ["Zn", "8i", 0.3404, 0, 0], ["Zn", "8j", 0.2815, 0.5, 0]], "relaxed_in": "r²SCAN", "starting_structure": "a calculated one from the Alexandria database"}, "ground_state": {"method": "r²SCAN", "program": "dft", "energy_above_hull_meV_per_atom": 97, "magnetic_order": "antiferromagnetic"}, "notes_on_the_results": {"notes": ["The plasma frequency is 2.95 eV in the ab plane and 3.00 along c, with a root mean square of 2.97. On their own k-mesh, these sums have 0.64 states per eV and atom at the Fermi level.", "The resistivity times λ is 16.8 × 10⁻¹⁶ Ω m² in the ab plane and 15.2 along c, with a harmonic mean of 16.2."]}, "run_times": {"this_property": ["r²SCAN single point with band energies, 14 runs (13 atoms, 500 k-points, spin-polarised): from 52 s (bands at 200 k-points) to 2.0 min (bands at 708 k-points) on 16 vCPUs (Intel Xeon), summing to 20 min.", "BoltzTraP2, band interpolation and Boltzmann transport, 4 runs (13 atoms, 14 bands): from 4 s (82 irreducible k-points) to 11 s (1,323 irreducible k-points) on 4 vCPUs (AMD EPYC), summing to 25 s.", "BoltzTraP2, band interpolation and Boltzmann transport (13 atoms, 14 bands, 3,541 irreducible k-points): 44 s on 32 vCPUs (AMD EPYC).", "Together these used 5.7 vCPU-hours."]}}